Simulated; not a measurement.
{"formula": "C4H7AsO2S2", "space_group": "Fdd2", "property": "refractive index and optical absorption", "method": {"name": "r²SCAN+rVV10 by independent particles, moved to HSE06's gap, without excitons, local fields, phonons or spin–orbit coupling", "program": "dft", "known_error": "In our tests on three crystals of molecules or rare-gas atoms the refractive index was 6 to 9% too high, partly because their relaxed cells are denser than the measured ones."}, "notes": ["Local fields, which are strong in a molecule or a molecular ion, would lower the index most along its bonds, and can halve the birefringence, though they hardly changed a carbonate's.", "The onsets rest on HSE06's gap, which is too narrow in such crystals, and leave out excitons, which lower a real edge and so take back much of that error, or reverse it. In our two tests, that gap lay 0.3 and 0.4 eV above the measured edge of absorption.", "Coordinates of k are in the reciprocal axes of the conventional cell.", "The remaining notes are on the crystal's structure and ground state.", "In a crystal of molecules, the gap in r²SCAN+rVV10 was typically 35 to 45% narrower than by G₀W₀ in our tests."], "values": {"refractive_index_at_long_wavelengths": 1.94, "electronic_permittivity": 3.78, "refractive_index_at_589_nm": 2.0, "refractive_index_at_589_nm_by_polarisation": {"along a": 2.06, "along b": 2.0, "along c": 1.93}, "birefringence_at_long_wavelengths": 0.101, "birefringence_at_589_nm": 0.125, "abbe_number": 25, "onset_of_direct_absorption_at_1_per_μm_eV": 4.39, "onset_above_band_gap_eV": 0.02, "onset_of_direct_absorption_at_10_per_μm_eV": 4.45, "direct_absorption_at_589_nm_per_μm": 0, "efficiency_of_an_ideal_solar_cell_0.5_μm_thick_by_direct_absorption_percent": 0.0}, "structure": {"cell": {"a": 12.584, "b": 32.722, "c": 6.479}, "sites": [["C", "16b", 0.0008, 0.0594, 0], ["C", "16b", 0.0178, 0.2769, 0.3333], ["C", "16b", 0.081, 0.0794, 0.1445], ["C", "16b", 0.085, 0.3007, 0.4872], ["H", "16b", 0.0232, 0.1578, 0.0528], ["H", "16b", 0.0212, 0.471, 0.5547], ["H", "16b", 0.038, 0.2427, 0.9159], ["H", "16b", 0.0373, 0.0923, 0.2756], ["H", "16b", 0.0709, 0.4221, 0.4911], ["H", "16b", 0.0676, 0.2573, 0.237], ["H", "16b", 0.1284, 0.2781, 0.5797], ["As", "16b", 0.0642, 0.3509, 0.0401], ["O", "16b", 0.0205, 0.3226, 0.6286], ["O", "16b", 0.1219, 0.3635, 0.2913], ["S", "16b", 0.054, 0.0548, 0.7384], ["S", "16b", 0.0641, 0.191, 0.6676]], "relaxed_in": "r²SCAN+rVV10", "starting_structure": "a measured one from the Crystallography Open Database"}, "ground_state": {"method": "r²SCAN+rVV10", "program": "dft", "energy_above_hull_meV_per_atom": 159, "magnetic_order": "none"}, "notes_on_the_results": {"notes": ["Every transition is moved up by 0.80 eV, which makes the least direct gap 4.39 eV, as in HSE06. The band gap in HSE06 is 4.36 eV, and without phonons nothing is absorbed between the two.", "The transition across r²SCAN+rVV10's least direct gap, at a point near k = (0, 0, 0.25), is weak: its Kane energy 2|p|²/m is 0.60 eV, as a mean over polarisations (0.00 along a, 1.8 along b and 0.00 along c). The first transition at that point whose mean Kane energy is 1 eV or more lies 0.81 eV higher. But absorption is strong just above that gap, so the transition across the least direct gap doesn't describe the edge.", "Up to 11 eV, the mean ε₂, smoothed by 0.1 eV, has peaks of 4.2 at 5.8 eV and 4.2 at 8.7 eV."]}, "run_times": {"this_property": ["HSE06 single point with band energies (64 atoms, 9 k-points, bands at 6 k-points): 79 s on 16 vCPUs (AMD EPYC).", "r²SCAN+rVV10 single point with independent-particle optics (64 atoms, 36 k-points, 18-point k-mesh for the optics, 283 bands, k·p interpolation between the k-points): 69 s on 16 vCPUs (Intel Xeon).", "r²SCAN+rVV10 single point with independent-particle optics (64 atoms, 36 k-points, 1 k-point for the optics, 98 empty bands): 2.6 min on 16 vCPUs (Intel Xeon).", "Together these used 81 vCPU-minutes."]}}